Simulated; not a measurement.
{"formula": "NiRhPtZn", "space_group": "I-4m2", "property": "orbital make-up of the electronic states", "method": {"name": "r²SCAN, with Löwdin's projections of the states", "program": "our DFT code", "known_error": "In our tests on 61 crystals, our DFT code and VASP agreed within 0.05 eV on a centre and 1 point on a share nine times in ten, but another choice of orbitals often changes a share by 10 to 60% of itself, and typically moves a centre by 0.1 eV, or by 0.3 for an early metal's d and 0.7 for a metal's p."}, "notes": ["Our DFT code projects the states on free atoms' orbitals, made orthogonal by Löwdin's method, and our own script averages over energy, so counts and shares are approximate.", "A shell's centre is the mean energy of the middle 80% of its filled states, over all its element's atoms, and its marks are the means around their 10% and 90% points. Its count includes its share of the bonds, so a formally empty shell has one too.", "In our tests against measurement (in arXiv:1505.05245 and arXiv:2007.11150), r²SCAN put the d states of Zn and Cd 1.6 to 3.2 eV too high.", "Energies are from the Fermi level, and states are counted down to −12 eV, or −17 for Zn 3d. A shell may have gaps between its marks, so its centre is a mean and needn't be a level. Weight in a distant band can pull a mark far out, and the centre too.", "Densities of states are of both spins, and are converged to about 5%, except beside narrow peaks and in dips. Those at the Fermi level are averaged over about 0.1 eV, so beside a steep edge they take in its tail.", "The rest of the states lies in shells that aren't named, such as most elements' outer s, or in no orbital, as between the atoms. Most metals' empty p shells aren't projected on, so their neighbours' counts and shares take in part of that weight.", "These states are calculated without spin–orbit coupling, which would split Pt 5d.", "The remaining notes are on the crystal's structure and ground state.", "r²SCAN can give a metal moments that are too large, or that the real one lacks, and can choose the wrong order."], "structure": {"cell": {"a": 3.946, "c": 6.821}, "sites": [["Ni", "2a", 0, 0, 0], ["Rh", "2c", 0, 0.5, 0.25], ["Pt", "2d", 0, 0.5, 0.75], ["Zn", "2b", 0, 0, 0.5]], "relaxed_in": "r²SCAN", "starting_structure": "a calculated one from the Alexandria database"}, "values": {"filled_shells": {"Ni 3d": {"electrons_per_atom": 8.7, "centre_eV": -2.25, "lower_mark_eV": -4.3, "upper_mark_eV": -0.8}, "Rh 4d": {"electrons_per_atom": 8.5, "centre_eV": -2.37, "lower_mark_eV": -5.2, "upper_mark_eV": -0.7}, "Pt 5d": {"electrons_per_atom": 9.2, "centre_eV": -3.44, "lower_mark_eV": -5.8, "upper_mark_eV": -1.1}, "Zn 3d": {"electrons_per_atom": 10.0, "centre_eV": -7.13, "lower_mark_eV": -7.4, "upper_mark_eV": -5.9}}, "states_at_the_fermi_level_per_eV_per_atom": 0.48, "mean_states_per_eV_per_atom_in_ranges_from_the_fermi_level": {"−1.5 to 0 eV": 1.33, "−0.3 to 0 eV": 0.53, "0 to 0.3 eV": 0.54, "0 to 1.5 eV": 0.49}, "shares_at_the_fermi_level_percent": {"Rh 4d": 35, "Ni 3d": 29, "Pt 5d": 16, "Zn 3d": 1, "the rest": 19}, "states_at_the_fermi_level_per_eV_per_atom_of_its_element": {"Ni 3d": 0.55, "Rh 4d": 0.68, "Pt 5d": 0.31, "Zn 3d": 0.015}}, "ground_state": {"method": "r²SCAN", "program": "our DFT code", "energy_above_hull_meV_per_atom": 42, "magnetic_order": "ferromagnetic"}, "notes_on_the_results": {"notes": ["Within 1.5 eV of the Fermi level the density of states, per eV and atom and averaged over about 0.1 eV, is highest (2.17) at −0.95 eV. It stays above half of that from −2.78 to −0.58 eV, which reaches beyond those 1.5 eV. Within 1.5 eV of the Fermi level it is lowest (0.21) at the upper end of that range."]}, "run_times": {"this_property": ["Our DFT code, r²SCAN single point with density of states (4 atoms, 10×10×10 k-mesh, 19×19×19 k-mesh for the density of states, spin-polarised): 37 s on 16 vCPUs (AMD EPYC)."]}}